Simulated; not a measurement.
{"formula": "Mn2TiO6", "space_group": "C2/m", "property": "effective masses", "method": {"name": "r²SCAN+U+rVV10 without spin–orbit coupling or phonons, as the bare bands' conductivity masses, averaged over each edge's carriers at 300 K", "program": "The DFT code and BoltzTraP2 26.3.1"}, "notes": ["A carrier's mass is the harmonic mean over directions.", "The distance to the next band is the least at one k-point, among the states within 0.1 eV of the edge.", "The moments are held in their order, which a real crystal may have lost at 300 K. Another order, even of nearly the same energy, can halve or double a heavy mass.", "These masses can depend strongly on the U, and with the same U two codes differed by a quarter in one of our tests. Real carriers in such a crystal may hop as small polarons, which are left out.", "The remaining notes are on the crystal's structure and ground state.", "In our tests on oxides, the gap in r²SCAN with a U missed measured ones by 0.5 eV on average, and was about as often too wide as too narrow.", "r²SCAN+U+rVV10 can choose the wrong magnetic order, or give one to a crystal that really has none."], "caution": "Some of these results are doubtful; see the notes after them.", "structure": {"cell": {"a": 12.146, "b": 2.91, "c": 5.54, "beta": 99.06}, "sites": [["Mn", "4i", 0.3321, 0, 0.6638], ["Ti", "2a", 0, 0, 0], ["O", "4i", 0.1629, 0, 0.1111], ["O", "4i", 0.1751, 0, 0.5639], ["O", "4i", 0.4897, 0, 0.7636]], "relaxed_in": "r²SCAN+U+rVV10 (U = 1.7 eV on Mn and 1.4 eV on Ti)", "starting_structure": "a calculated one from the Alexandria database"}, "values": {"electron_mass_mₑ": 2.7, "electron_masses_by_direction_mₑ": {"along c": 1.8, "along b": 1.9, "normal to the bc plane": 35}, "electron_mass_within_layers_mₑ": 2.6, "electron_density_of_states_mass_mₑ": 4.4, "effective_density_of_conduction_states_at_300_K_per_cm3": 2.3e+20, "distance_to_the_next_conduction_band_of_its_spin_eV": 0.01, "hole_mass_mₑ": 3.9, "hole_masses_by_direction_mₑ": {"at 13° from the normal to the bc plane": 2.9, "along b": 4.0, "at 13° from c": 6.0}, "hole_mass_within_layers_mₑ": 3.5, "hole_density_of_states_mass_mₑ": 10, "effective_density_of_valence_states_at_300_K_per_cm3": 7.9e+20, "distance_to_the_next_valence_band_of_its_spin_eV": 0.01}, "ground_state": {"method": "r²SCAN+U+rVV10", "program": "dft", "energy_above_hull_meV_per_atom": 128, "magnetic_order": "antiferromagnetic"}, "notes_on_the_results": {"notes": ["The magnetic cell is twice as large as the crystal's primitive cell. That folds the bands, so the next band can be the same one, brought from another wavevector.", "The remaining notes are on the crystal's structure and ground state.", "Another structure of this formula, one from OQMD in space group P-31m, lies 103 meV per atom below the crystal."], "on_the_method": {"known_error": "We have no test on magnets or on bands as narrow as its holes', whose masses depend strongly on the functional and the U, and whose real carriers often hop as small polarons."}}, "run_times": {"this_property": ["r²SCAN+U+rVV10 single point with band energies, 6 runs (18 atoms, 240 k-points, spin-polarised): from 15 s (bands at 2 k-points) to 94 s (bands at 320 k-points) on 16 vCPUs, summing to 4.2 min.", "BoltzTraP2, band interpolation and Boltzmann transport (18 atoms, 12 bands, 593 irreducible k-points): 9 s on 4 vCPUs (AMD EPYC).", "Together these used 68 vCPU-minutes."]}}